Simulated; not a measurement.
{"formula": "LaBi3Te6", "space_group": "P2_1/m", "property": "point defect", "of": {"defect": "F on Te's site", "site": ["Te", "2e", 0.9721, 0.25, 0.1081]}, "method": {"name": "HSE06 supercell at one k-point, with the atoms held where r²SCAN+rVV10 left them after a search in PBEsol, and corrected for its size", "program": "VASP 6.6.1, with our DFT code for the band gap and the permittivities, and pydefect 0.10.1 for the correction"}, "notes": ["Only the nearest neighbours are listed, so longer bonds may be left out.", "The remaining notes are on the crystal's structure and ground state.", "The ground state's band edges weren't searched for again with spin–orbit coupling, so its gap with that may be too wide. The ground state's two gaps alone don't show whether spin–orbit coupling has inverted the bands.", "Without spin–orbit coupling, the gap in r²SCAN+rVV10 of a compound of Pb, Bi or Po can be far wider than the real one, as it is in PbTe and Bi₂Te₃.", "With spin–orbit coupling a gap in r²SCAN+rVV10 is usually too narrow, unless the bands are inverted, so it needn't be nearer the real one than the gap without."], "structure": {"cell": {"a": 13.141, "b": 4.403, "c": 13.132, "beta": 110.34}, "sites": [["La", "2e", 0.1959, 0.25, 0.0437], ["Bi", "2e", 0.3423, 0.25, 0.4501], ["Bi", "2e", 0.6028, 0.25, 0.1483], ["Bi", "2e", 0.9598, 0.25, 0.6953], ["Te", "2e", 0.1217, 0.25, 0.4759], ["Te", "2e", 0.2342, 0.25, 0.8005], ["Te", "2e", 0.5626, 0.25, 0.3862], ["Te", "2e", 0.6011, 0.25, 0.9201], ["Te", "2e", 0.7577, 0.25, 0.7478], ["Te", "2e", 0.9721, 0.25, 0.1081]], "relaxed_in": "r²SCAN+rVV10", "starting_structure": "a calculated one from the Alexandria database"}, "values": {"host_band_gap_eV": 1.13, "stable_charges": [1, -1], "transition_levels": [{"charges": "+1/-1", "above_valence_band_eV": 0.9, "below_conduction_band_eV": 0.23}]}, "ground_state": {"method": "r²SCAN+rVV10", "program": "our DFT code", "energy_above_hull_meV_per_atom": 27, "magnetic_order": "none"}, "notes_on_the_results": {"notes": ["Charges from +1 to −1 were calculated, in a supercell of 60 atoms whose images lie 13.1 Å apart. There, at one mean-value k-point, away from Γ, VASP relaxed 13 defect structures with PBEsol, and then, with r²SCAN+rVV10, the best at each charge that the defect held. A relaxation stops, often at its first step in the second functional, once it is predicted to gain under 4 meV more in the first or 8 meV in the second, and that gain is counted. One that runs out of steps may have up to 50 meV left. The size correction (after Kumagai and Oba) uses a static permittivity of 25 to 43 by axis. Of three sites it is on the one that is lowest at a charge of +1, by 0.51 and 1.01 eV in PBEsol. Its other charges were started only there, and on another site its levels may differ. Of the six sites that Te has, only three were calculated.", "VASP then ran HSE06 on three of the defect's structures and on the perfect cell, with the atoms held. Those are the states that were stable in r²SCAN or might become so, and the hybrid hasn't tested any other charge. The valence-band top is the perfect cell's highest level, moved by r²SCAN's step from its k-point to the true top, and the gap of 1.1 eV is HSE06's by our DFT code. These values leave out spin–orbit coupling, which narrows the ground state's gap by 0.79 eV.", "As the Fermi level rises through the gap, the defect's charge goes from +1 to −1. (+1/−1) lies 0.90 eV above the valence-band top and 0.23 eV below the conduction-band bottom. It takes more than one electron at once (negative U), and there the charge 0 lies 0.17 eV higher.", "Counting from the valence-band top, the study from r²SCAN+rVV10's energies, in the same gap, has (+1/−1) at 0.81 eV.", "At a charge of +1, it has 2 La at 2.33 Å and 2 Te at 3.74 Å, where Te had 3 La at 3.26 to 3.33 Å, 2 Bi at 3.27 Å and 2 Te at 3.86 Å (of which 1 La is now 4.45 Å away and 2 Bi are now 4.22 Å away), and lies 1.3 Å off the site. At a charge of −1, it has 2 La at 2.31 Å and 2 Te at 3.74 Å, where Te had 3 La at 3.26 to 3.33 Å, 2 Bi at 3.27 Å and 2 Te at 3.86 Å (of which 1 La is now 4.47 Å away and 2 Bi are now 3.76 to 3.80 Å away), and lies 1.5 Å off the site."], "on_the_method": {"known_error": "Twenty donors' levels were 0.13 eV from measured ones on average, but the eight deeper than 0.1 eV were 0.3 off and the worst 1.2."}}, "run_times": {"this_property": ["Our DFT code, r²SCAN single point (20 atoms, 18 k-points): 17 s on 4 vCPUs (AMD EPYC).", "Our DFT code, r²SCAN single point (20 atoms, 56 k-points): 16 s on 16 vCPUs (AMD EPYC).", "Our DFT code, r²SCAN single point with band energies, 4 runs (20 atoms): from 13 s (36 k-points, bands at 4 k-points) to 28 s (18 k-points, bands at 45 k-points) on 16 vCPUs (AMD EPYC), summing to 90 s.", "Our DFT code, HSE06 single point with band energies (20 atoms, 18 k-points, bands at 3 k-points): 6.2 min on 32 vCPUs (AMD EPYC).", "Our DFT code, r²SCAN DFPT Γ-point phonons, permittivity and Born charges with their ground state (20 atoms, 36 k-points, 256-point k-mesh for the field's response in a reduced basis): 54 min on 16 vCPUs (AMD EPYC).", "Our DFT code, r²SCAN DFPT permittivity and Born charges with their ground state (20 atoms, 140 k-points, further k-points of its own for the field's response): 6.6 min on 16 vCPUs (AMD EPYC).", "pydefect, finite-size charge corrections, 20 runs: 2 to 4 s each on 4 vCPUs, summing to 44 s.", "Its runs, timed or not, include those on the perfect crystal, and the semilocal search for the defect's structures."]}}